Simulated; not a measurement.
{"formula": "AgHf4Te8", "space_group": "F-43m", "property": "optical response and colour of a metal", "method": {"name": "r²SCAN+rVV10", "program": "dft", "known_error": "In our tests on 21 metals, its reflectance near 633 nm missed the measured one by 4 percentage points in the median, but by 19 to 28 in copper, TiN and AuAl₂, and in an earlier test by 38 in VN."}, "notes": ["The spectrum is that of independent particles, without local fields or spin–orbit coupling. The free electrons' damping isn't calculated, but taken as 0.1 eV. The transitions between bands are smeared by 0.1 eV, and their lifetimes, which would smooth peaks and dips, are left out.", "A reflectance is a flat surface's at normal incidence, and the colour is that of its mirror reflection in daylight. They and ε are means over polarisations. The film is free-standing and has that mean ε, and the sunlight is AM1.5G. The sphere is far smaller than the wavelength, and a value for a range is a mean over photon energy. The dip is the lowest clear local minimum from 390 to 750 nm, and its place is only rough.", "The lowest plasmon is taken as the first energy at which ε₁ rises through zero with an ε₂ under 2, or under 5 if that zero is sharp. The strongest peak of energy loss can lie far higher."], "structure": {"cell": {"a": 11.683}, "sites": [["Ag", "4a", 0, 0, 0], ["Hf", "16e", 0.381, 0.381, 0.381], ["Te", "16e", 0.1325, 0.1325, 0.1325], ["Te", "16e", 0.6271, 0.6271, 0.6271]], "relaxed_in": "r²SCAN+rVV10", "starting_structure": "a calculated one from the Alexandria database"}, "values": {"unscreened_plasma_energy_of_free_electrons_eV": 2.11, "lowest_plasmon_eV": 0.58, "interband_onset_eV": null, "width_of_clear_window_above_plasmon_eV": 0.0, "reflectance_percent": {"450 nm": 32, "550 nm": 36, "633 nm": 43, "650 nm": 42}, "permittivity_at_633_nm": {"ε1": 7.3, "ε2": 15}, "dip_in_reflectance": {"wavelength_nm": 400, "reflectance_percent": 25}, "interband_ε2": {"0.5 eV": 1.8, "0.75 eV": 2.2, "1 eV": 4.4, "1.25 eV": 6.3, "1.5 eV": 11, "2 eV": 14, "3 eV": 5.6, "5 eV": 9.0}, "colour_CIELAB": {"L*": 67, "a*": 5, "b*": 8, "C*": 9}, "sunlight_absorbed_by_an_opaque_piece_percent": 64, "daylight_through_a_10_nm_film_percent": 40, "absorption_of_a_small_sphere_in_water_um2_per_um3": {"400 to 700 nm": 16, "700 to 1350 nm": 3.6}, "mean_interband_ε2_from_800_to_2500_nm": 4.9}, "ground_state": {"method": "r²SCAN+rVV10", "program": "dft", "energy_above_hull_meV_per_atom": 67, "magnetic_order": "none"}, "notes_on_the_results": {"notes": ["With the transitions between bands, the lowest plasmon lies at 0.58 eV, where the mean ε₁ rises through zero and ε₂, with the free electrons' part, is 3.5. With such a loss a zero counts only if its width is under a fifth of its energy, and this one's width is 0.12 eV, which depends on the assumed damping.", "Up to 8 eV, the mean ε₂ of the transitions between bands has local peaks of 14 at 2.0 eV and 10 at 4.8 eV. It is already over 1 at 0.3 eV, the lowest energy that is looked at, so no onset is given. It is over 1 at the plasmon, so no clear window, in which it would stay under 1, opens there.", "Between 0.5 and 5 eV, a small sphere of it in water absorbs with its most prominent peak at 0.54 eV, where its cross-section for each volume is 13 μm² per μm³ and ε is −2.8 + 4.2i. By 5 eV that cross-section has risen further, to 40. The sphere's plasmon needs ε₁ near −3.5 and a small ε₂."]}, "run_times": {"this_property": ["r²SCAN+rVV10 single point with independent-particle optics (13 atoms, 6×6×6 k-mesh, 255 bands, k·p interpolation between the k-points): 2.6 min on 4 vCPUs (Intel Xeon)."]}}